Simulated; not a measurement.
{"formula": "PoBr", "space_group": "C2/m", "property": "spin–orbit splittings at the band edges", "method": {"name": "r²SCAN with spin–orbit coupling", "program": "dft", "known_error": "In our tests on 11 semiconductors with no atom heavier than tellurium, r²SCAN's split-off energies were typically 5% under the measured ones (in Carrier and Wei, arXiv:cond-mat/0403409), while its gaps are usually too narrow, and its spin splittings have had only one test against measurement (Sakano et al., arXiv:1205.3005)."}, "notes": ["The bands, and so the gap, were made self-consistent with spin–orbit coupling, with no atom moved.", "The crystal has an inversion, which with time reversal keeps every level twofold, so no band's spins are split.", "Coordinates of k are in the reciprocal axes of the conventional cell.", "The remaining notes are on the crystal's structure and ground state.", "Nearly all the compounds of Po from which the hull is built are copies of like elements' compounds, so a missing competing phase is likelier than usual.", "The ground state's two gaps alone don't show whether spin–orbit coupling has inverted the bands.", "Without spin–orbit coupling, the gap in r²SCAN+rVV10 of a compound of Pb, Bi or Po can be far wider than the real one, as it is in PbTe and Bi₂Te₃.", "With spin–orbit coupling a gap in r²SCAN+rVV10 is usually too narrow, unless the bands are inverted, so it needn't be nearer the real one than the gap without."], "caution": "Some of these results are doubtful; see the notes after them.", "structure": {"cell": {"a": 14.548, "b": 4.265, "c": 11.089, "beta": 126.48}, "sites": [["Po", "4i", 0.0745, 0, 0.344], ["Po", "4i", 0.298, 0, 0.7002], ["Br", "4i", 0.1083, 0, 0.9459], ["Br", "4i", 0.3586, 0, 0.3171]], "relaxed_in": "r²SCAN+rVV10", "starting_structure": "a guess, made by putting other elements into another crystal's structure, with its cell estimated from like compounds, by learned potentials and a fit to DFT's volumes"}, "values": {"r²SCAN_gap_without_the_coupling_eV": 0.64, "r²SCAN_gap_with_the_coupling_eV": 0.48, "valence_top_at": "zone-boundary point k = (1, 0, −0.5)", "conduction_bottom_at": "zone-boundary point k = (1, 0, −0.5)", "valence_spin_splitting_meV": 0, "valence_spin_splitting_coefficient_α_eV_Å": 0, "conduction_spin_splitting_meV": 0, "conduction_spin_splitting_coefficient_α_eV_Å": 0}, "ground_state": {"method": "r²SCAN+rVV10", "program": "dft", "energy_above_hull_meV_per_atom": 18, "magnetic_order": "none"}, "notes_on_the_results": {"notes": ["In so narrow a gap the coupling may have inverted the bands, which this calculation doesn't check.", "Without the coupling, neither edge is a threefold level that lies clear of the other bands, so no split-off energy is given."]}, "run_times": {"this_property": ["r²SCAN single point, 2 runs (8 atoms): 13 s (40 k-points) and 38 s (160 k-points) on 4 vCPUs (Intel Xeon).", "r²SCAN single point with band energies (8 atoms, 108 k-points, bands at 140 k-points): 9 s on 16 vCPUs (AMD EPYC).", "r²SCAN single point with band energies (8 atoms, 108 k-points, bands at 10 k-points): 28 s on 4 vCPUs (Intel Xeon).", "r²SCAN+SOC single point with band energies (8 atoms, 81 k-points, with a search for the band edges over many further k-points): 7.4 min on 16 vCPUs (Intel Xeon).", "Together these used 2.1 vCPU-hours."]}}